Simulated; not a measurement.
{"formula": "HgCl", "space_group": "I4/mmm", "property": "relaxed structure and ground state", "method": {"name": "PBE", "program": "dft", "in_general": "The crystal is relaxed with density functional theory in a plane-wave PAW code, using PBE, a GGA functional, with spin. DFT starts from a learned potential's guess (PET-MAD or PET-OMat) where that lies near the starting structure, and from the starting structure too where the guess goes far. A few collinear magnetic orders are tried wherever a moment survives, and the relaxation keeps the starting symmetry unless such an order lowers it. All this is at 0 K, for perfectly ordered crystals, without zero-point energy, spin–orbit coupling, a Hubbard U or long-range dispersion forces."}, "structure": {"cell": {"a": 4.772, "c": 11.051}, "sites": [["Hg", "4e", 0, 0, 0.1172], ["Cl", "4e", 0, 0, 0.3366]], "relaxed_in": "PBE", "starting_structure": "a measured one from the Crystallography Open Database", "before_relaxation": {"space_group": "I4/mmm", "cell": {"a": 4.479, "c": 10.905}, "sites": [["Hg", "4e", 0, 0, 0.119], ["Cl", "4e", 0, 0, 0.3356]]}}, "values": {"volume_Å3_per_atom": 31.46, "density_g_per_cm3": 6.23, "formation_energy_eV_per_atom": -0.59, "band_gap_eV": 2.87, "least_direct_gap_eV": 3.29, "magnetic_order": "none"}, "measured": ["Measured at an unlisted temperature: a = 4.479 Å and c = 10.905 Å (Calos et al., Zeitschrift für Kristallographie 187, 305, 1989; COD 9008395). The relaxed volume is 15.0% larger. In the measured cell, the relaxed fractional coordinates put every atom within 0.02 Å of its measured place."], "notes_on_the_results": {"notes": ["Relaxed HgCl: space group I4/mmm, 4 atoms in the primitive cell, 31.46 Å³ per atom, 6.23 g/cm³", "Neighbours: Hg has 1 Cl at 2.42 Å and 1 Hg at 2.59 Å (Cl–Hg–Hg 180°) [4 more Cl at 3.41 Å]. Cl has 1 Hg at 2.42 Å.", "The strongest bonds, judged by their lengths, form separate Hg₂Cl₂ groups, and the shortest contact between those is Hg–Cl at 3.41 Å.", "Formation energy: −0.590 eV per atom, from bcc Hg (space group Im-3m; PBE puts this form 12 meV per atom lower than α-Hg) and Cl₂ molecules.", "Magnetism: no moments survive from a start with parallel spins.", "Band gap (PBE): 2.87 eV, indirect, from the zone-boundary point k = (0.5, 0, 0.5) to a point near k = (0, 0, 0.67). The least direct gap is 3.29 eV, at a point near k = (0.03, 0, 0.75). Here k is in the reciprocal axes of the conventional cell."]}, "run_times": {"this_calculation": ["PBE single point (4 atoms, 75 k-points, spin-polarised): 12 s on 4 vCPUs (Intel Xeon).", "PBE relaxation, 2 runs (4 atoms): 6 s (288 k-points, 2 steps) and 24 s (75 k-points, 11 steps) on 4 vCPUs (Intel Xeon).", "PBE single point with band energies, 3 runs (4 atoms, 75 k-points): from 3 s (bands at 24 k-points) to 8 s (bands at 55 k-points) on 4 vCPUs (Intel Xeon), summing to 17 s.", "Together these used 3.9 vCPU-minutes."]}}